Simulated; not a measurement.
{"material": "amorphous SiO₂/largely crystalline HfO₂ with an oxide layer of 75% Li and 25% Dy", "family": "dipole layers between amorphous silica and largely crystalline hafnia", "design": {"dopant": "Li", "codopant": "Dy", "share": 25}, "added_cations_1e14_per_cm2": {"Dy": 1.81, "Li": 5.44}, "method": "Learned potentials made this structure. NEP89 quenched the two films, and PET-MAD relaxed them, and then, with every mass set to 25 u, melted the middle of the stack at 5000 K, held it at 3200 K for 4.5 ps, cooled it to 1400 K in 9 ps and then to 100 K, and relaxed it. r²SCAN in our DFT code at 500 eV (PAW, Γ point, dipole correction) then relaxed it for up to 12 steps, towards 0.12 eV/Å. Atoms tagged 0 stayed where the potentials put them, and those tagged 2 moved as one body. The undoped stacks' and crystalline oxides' values were calculated beforehand in our DFT code, with the same PAW files. A threshold shift is the vacuum step of a blank, which is the same stack with a layer of HfO₂, less this stack's. The learned potential is poor for open 4f shells, so it melted Y in place of Dy, and only the DFT relaxation tells the two apart. There Dy is trivalent, with its 4f electrons held in the core, so their levels are left out of the gap.", "check_against_measurements": "This method missed its check: for six elements, differences between mean shifts were 0.32 V off, where 0.25 was allowed and predicting no change gives 0.44. That supports a large change's direction, and not its size. The other quantities are unchecked. Measured with Dy alone, in other stacks: about −0.25 V from a 1 nm cap, of which an unknown share reached the interface (Van Elshocht et al., Journal of Vacuum Science and Technology B 27, 209, 2009). No measured shift was compared for Li.", "limits": "There is no silicon channel, gate metal or fixed charge, and the layer was put at the interface by hand. The potentials have no explicit long-range electrostatics. PET-MAD's energies favour large dipoles more than r²SCAN's do, so it probably exaggerates differences between layers. The slab's free faces can set its gap. The melt's height is fixed by an assumed volume for each oxide, which the added thickness mostly repeats.", "note": "This is one small glass. Its step scatters from glass to glass by 0.6 to 1.2 V, depending on the layer, so only the mean of many is a prediction. A state's shares are as our DFT code divides it among the atoms, and another division would give other shares.", "caution": "Some of these results are doubtful; see the notes after them.", "zero_of_the_shifts": "The blank only adds HfO₂ to HfO₂, which should shift nothing, yet its vacuum step lies 0.26 ± 0.05 V from that of the stack with no layer, for an unknown cause. So the zero of these shifts is unsure by about that much, and those from the blank were mostly more negative than the measured ones.", "threshold_shift_of_all_cells_V": {"mean": -0.707, "standard_error": 0.075, "cells": 128, "mean_from_the_stack_with_no_layer": -0.443}, "r2SCAN": {"vacuum_step_hafnia_less_silica_eV": -1.791, "slab_gap_eV": 3.7, "highest_filled_state_shares": {"Si": 0.03, "O": 0.95, "Hf": 0.0, "Dy": 0.01, "Li": 0.01}, "lowest_empty_state_shares": {"Si": 0.0, "O": 0.4, "Hf": 0.6, "Dy": 0.0, "Li": 0.0}, "threshold_shift_V": 0.398, "largest_force_left_eV_per_angstrom": 0.064, "dopants": {"Dy": {"effective_coordination_number": 4.91, "oxygen_bond_angstrom": 2.208, "share_of_its_oxygens_on_Si": 0.5, "share_of_its_oxygens_on_Hf": 0.6}, "Li": {"effective_coordination_number": 2.98, "oxygen_bond_angstrom": 1.97, "share_of_its_oxygens_on_Si": 0.41, "share_of_its_oxygens_on_Hf": 0.65}}, "Si_O_Si_bridges": 44, "oxygens_on_one_Si": 9, "O_O_bonds": 0}, "structure_from_the_learned_potentials": {"cell_angstrom": [10.5, 10.5, 28.0], "elements": "Si O O O O O O O O O Si Si O Si O O O O O Si O O Si Si Si O O Si O O O O O Si Si Si Si O O O Si O Si O O Si O Si O O O O O O O Si Si O O Si O Si Si O O Si O O O O O Si Hf Hf O Hf Hf O O O Hf O Hf O O O O O O O O O O O Hf Hf O O O O O O O O O O O Hf O O O Hf O Hf Hf O Hf O O Hf O Hf Hf O O Hf O O Hf O O Hf Hf O Hf O O O Hf O Hf O O Hf O O O Dy O Li Li O Dy Li Li Li O Li", "tags": "01001000000011111010000110011010001111010101011010101011001001100001111011121212221222222221112211222112122112121211121212221112211121211112122111111111111111", "positions_angstrom": [[1.001, 0.464, 6.332], [0.644, 9.562, 10.385], [0.733, 9.462, 5.705], [10.414, 1.648, 5.99], [2.746, 9.442, 12.105], [9.079, 9.995, 8.669], [3.467, 5.588, 7.544], [7.79, 6.24, 5.344], [2.524, 7.428, 5.719], [0.857, 7.606, 7.657], [3.625, 1.691, 6.796], [9.263, 5.832, 5.926], [9.817, 2.679, 12.438], [3.998, 9.078, 13.063], [6.387, 1.841, 12.629], [4.823, 3.661, 11.462], [9.271, 5.7, 12.13], [1.061, 4.887, 7.893], [0.899, 0.888, 12.293], [0.24, 6.236, 8.287], [2.949, 3.075, 7.282], [9.174, 3.035, 8.023], [0.988, 7.881, 6.054], [9.71, 5.112, 10.689], [3.201, 3.913, 11.206], [4.939, 6.402, 5.396], [7.831, 2.153, 5.966], [0.53, 2.363, 11.315], [10.433, 6.359, 9.864], [4.55, 7.909, 7.476], [4.844, 1.409, 10.415], [6.599, 3.22, 8.023], [0.977, 0.293, 7.938], [2.572, 4.368, 8.156], [5.816, 2.424, 11.186], [0.04, 0.082, 9.257], [2.54, 5.146, 13.775], [7.228, 9.06, 10.558], [10.41, 6.859, 5.334], [5.149, 8.16, 12.23], [3.802, 6.824, 6.511], [7.258, 2.566, 10.372], [9.294, 2.764, 6.4], [8.361, 4.708, 9.811], [5.089, 1.95, 6.128], [5.683, 8.418, 10.722], [3.052, 4.317, 9.662], [7.906, 3.385, 9.001], [2.199, 2.678, 11.446], [3.947, 0.714, 8.029], [4.856, 10.392, 13.418], [9.305, 6.053, 7.551], [10.38, 1.495, 10.024], [6.349, 5.993, 7.506], [2.882, 5.167, 12.19], [5.661, 1.159, 13.99], [7.565, 9.588, 9.0], [6.233, 4.165, 5.569], [1.407, 6.181, 14.183], [6.339, 5.727, 5.899], [6.504, 0.295, 8.774], [4.943, 0.337, 9.227], [1.154, 9.84, 11.95], [2.498, 0.951, 5.884], [7.126, 8.416, 7.981], [6.422, 2.822, 6.436], [9.533, 4.225, 5.674], [0.27, 3.915, 10.604], [5.702, 7.086, 9.804], [4.594, 2.167, 14.635], [4.657, 9.41, 9.937], [5.906, 7.376, 8.211], [1.819, 3.217, 18.486], [10.23, 0.329, 17.195], [3.31, 2.205, 17.431], [8.775, 7.006, 22.237], [5.389, 8.153, 18.43], [1.771, 8.26, 20.653], [3.507, 9.069, 18.87], [1.774, 0.285, 20.848], [3.524, 9.672, 21.137], [5.274, 8.26, 20.655], [6.725, 5.445, 16.995], [0.027, 5.856, 22.661], [3.524, 3.049, 22.608], [8.774, 5.533, 20.851], [0.024, 8.296, 22.61], [5.272, 3.009, 20.651], [7.02, 3.048, 22.607], [7.023, 8.298, 22.612], [3.525, 0.609, 22.661], [0.299, 1.911, 18.273], [9.891, 7.193, 15.52], [7.051, 9.456, 19.005], [3.524, 4.421, 21.136], [0.024, 9.67, 21.139], [5.374, 3.907, 16.754], [5.018, 6.567, 17.322], [0.025, 3.047, 22.606], [7.023, 0.608, 22.666], [1.774, 3.01, 20.652], [8.656, 9.431, 16.894], [0.126, 4.334, 19.012], [3.525, 5.858, 22.664], [1.714, 4.2, 16.738], [8.773, 8.26, 20.655], [5.276, 0.284, 20.847], [1.614, 8.292, 18.344], [7.136, 5.824, 15.104], [5.273, 5.535, 20.848], [3.832, 5.274, 14.791], [7.024, 9.671, 21.141], [6.785, 0.739, 15.073], [1.776, 7.005, 22.235], [5.126, 2.995, 18.537], [8.397, 1.553, 17.558], [8.881, 6.092, 14.091], [8.773, 0.284, 20.852], [5.437, 9.322, 16.861], [5.275, 1.756, 22.235], [7.256, 6.942, 18.32], [8.774, 1.756, 22.236], [5.273, 7.006, 22.237], [7.022, 5.859, 22.661], [3.536, 4.184, 19.093], [6.914, 0.176, 17.013], [10.34, 0.836, 15.363], [0.025, 0.608, 22.662], [1.775, 1.757, 22.235], [10.369, 7.007, 18.292], [1.941, 7.009, 16.834], [0.212, 5.657, 16.66], [7.022, 4.421, 21.136], [10.455, 9.518, 19.009], [0.025, 4.421, 21.136], [5.625, 1.182, 18.124], [6.948, 3.984, 18.916], [9.913, 4.538, 15.063], [8.77, 8.191, 18.565], [1.777, 5.535, 20.845], [8.924, 3.238, 18.507], [3.52, 8.299, 22.607], [8.773, 3.01, 20.653], [3.608, 3.457, 15.716], [8.088, 7.827, 13.559], [0.337, 8.887, 12.975], [8.759, 4.795, 17.277], [0.197, 2.645, 14.334], [1.374, 9.603, 16.85], [6.325, 7.364, 13.879], [8.767, 8.836, 14.95], [3.532, 8.284, 14.37], [1.365, 8.25, 14.873], [8.254, 1.948, 11.981], [3.967, 0.173, 17.554], [3.776, 6.812, 15.917], [2.176, 3.56, 14.169], [9.201, 8.159, 12.094]]}, "structure_after_r2SCAN": {"cell_angstrom": [10.5, 10.5, 28.0], "elements": "Si O O O O O O O O O Si Si O Si O O O O O Si O O Si Si Si O O Si O O O O O Si Si Si Si O O O Si O Si O O Si O Si O O O O O O O Si Si O O Si O Si Si O O Si O O O O O Si Hf Hf O Hf Hf O O O Hf O Hf O O O O O O O O O O O Hf Hf O O O O O O O O O O O Hf O O O Hf O Hf Hf O Hf O O Hf O Hf Hf O O Hf O O Hf O O Hf Hf O Hf O O O Hf O Hf O O Hf O O O Dy O Li Li O Dy Li Li Li O Li", "tags": "01001000000011111010000110011010001111010101011010101011001001100001111011121212221222222221112211222112122112121211121212221112211121211112122111111111111111", "positions_angstrom": [[1.001, 0.464, 6.332], [0.665, 9.556, 10.356], [0.733, 9.462, 5.705], [10.414, 1.648, 5.99], [2.704, 9.39, 12.144], [9.079, 9.995, 8.669], [3.467, 5.588, 7.544], [7.79, 6.24, 5.344], [2.524, 7.428, 5.719], [0.857, 7.606, 7.657], [3.625, 1.691, 6.796], [9.263, 5.832, 5.926], [9.807, 2.675, 12.372], [4.003, 9.027, 13.041], [6.412, 1.797, 12.581], [4.824, 3.644, 11.491], [9.289, 5.681, 12.089], [1.061, 4.887, 7.893], [0.902, 0.886, 12.252], [0.24, 6.236, 8.287], [2.949, 3.075, 7.282], [9.174, 3.035, 8.023], [0.988, 7.881, 6.054], [9.715, 5.102, 10.65], [3.211, 3.897, 11.179], [4.939, 6.402, 5.396], [7.831, 2.153, 5.966], [0.524, 2.36, 11.255], [10.437, 6.367, 9.86], [4.55, 7.909, 7.476], [4.835, 1.434, 10.385], [6.599, 3.22, 8.023], [0.977, 0.293, 7.938], [2.572, 4.368, 8.156], [5.821, 2.422, 11.169], [0.038, 0.069, 9.241], [2.575, 5.125, 13.713], [7.226, 9.056, 10.556], [10.41, 6.859, 5.334], [5.13, 8.1, 12.204], [3.802, 6.824, 6.511], [7.262, 2.569, 10.36], [9.294, 2.764, 6.4], [8.351, 4.721, 9.791], [5.089, 1.95, 6.128], [5.683, 8.41, 10.715], [3.104, 4.297, 9.64], [7.906, 3.385, 9.001], [2.19, 2.669, 11.394], [3.947, 0.714, 8.029], [4.878, 10.342, 13.323], [9.305, 6.053, 7.551], [10.347, 1.48, 9.998], [6.349, 5.993, 7.506], [2.876, 5.173, 12.125], [5.681, 1.1, 13.913], [7.565, 9.588, 9.0], [6.233, 4.165, 5.569], [1.445, 6.152, 14.144], [6.339, 5.727, 5.899], [6.504, 0.295, 8.774], [4.942, 0.338, 9.223], [1.126, 9.829, 11.928], [2.498, 0.951, 5.884], [7.126, 8.416, 7.981], [6.422, 2.822, 6.436], [9.533, 4.225, 5.674], [0.272, 3.904, 10.536], [5.702, 7.081, 9.799], [4.602, 2.095, 14.545], [4.658, 9.423, 9.958], [5.906, 7.376, 8.211], [1.849, 3.146, 18.355], [10.258, 0.272, 17.071], [3.335, 2.131, 17.307], [8.818, 6.92, 22.101], [5.432, 8.078, 18.3], [1.814, 8.174, 20.516], [3.55, 9.009, 18.743], [1.817, 0.2, 20.711], [3.567, 9.587, 21.0], [5.316, 8.175, 20.518], [6.757, 5.358, 16.901], [0.07, 5.77, 22.524], [3.567, 2.964, 22.471], [8.817, 5.448, 20.715], [0.067, 8.21, 22.473], [5.315, 2.924, 20.515], [7.063, 2.962, 22.471], [7.066, 8.213, 22.476], [3.568, 0.524, 22.525], [0.321, 1.849, 18.155], [9.916, 7.151, 15.419], [7.097, 9.394, 18.87], [3.567, 4.335, 21.0], [0.067, 9.585, 21.003], [5.411, 3.828, 16.636], [5.038, 6.465, 17.254], [0.068, 2.962, 22.469], [7.066, 0.523, 22.53], [1.817, 2.925, 20.515], [8.701, 9.367, 16.756], [0.166, 4.268, 18.886], [3.568, 5.773, 22.527], [1.752, 4.142, 16.622], [8.816, 8.175, 20.518], [5.319, 0.199, 20.711], [1.656, 8.234, 18.215], [7.127, 5.738, 15.014], [5.316, 5.449, 20.712], [3.882, 5.235, 14.704], [7.066, 9.585, 21.005], [6.806, 0.675, 14.985], [1.818, 6.92, 22.098], [5.16, 2.906, 18.409], [8.427, 1.483, 17.432], [8.865, 6.052, 14.028], [8.816, 0.198, 20.716], [5.492, 9.222, 16.719], [5.318, 1.67, 22.098], [7.305, 6.888, 18.173], [8.817, 1.671, 22.1], [5.316, 6.92, 22.101], [7.065, 5.774, 22.525], [3.574, 4.1, 18.961], [6.949, 0.095, 16.915], [10.421, 0.785, 15.254], [0.068, 0.523, 22.525], [1.818, 1.672, 22.098], [10.41, 6.949, 18.17], [1.986, 6.952, 16.727], [0.26, 5.607, 16.529], [7.065, 4.336, 21.0], [10.489, 9.461, 18.878], [0.068, 4.336, 20.999], [5.636, 1.092, 17.999], [6.985, 3.912, 18.788], [9.954, 4.504, 14.946], [8.818, 8.125, 18.426], [1.82, 5.45, 20.708], [8.967, 3.166, 18.377], [3.563, 8.214, 22.47], [8.816, 2.924, 20.516], [3.642, 3.404, 15.617], [8.051, 7.771, 13.485], [0.269, 8.888, 12.929], [8.799, 4.717, 17.152], [0.247, 2.608, 14.234], [1.408, 9.538, 16.726], [6.294, 7.241, 13.806], [8.785, 8.801, 14.824], [3.564, 8.242, 14.358], [1.38, 8.233, 14.772], [8.267, 1.908, 11.91], [3.994, 0.088, 17.383], [3.798, 6.766, 15.841], [2.222, 3.534, 14.072], [9.185, 8.093, 12.024]]}, "notes_on_the_results": {"known_limit": "Where our DFT code holds a lanthanide's 4f shell in the core, it uses pslibrary's PAW files with an added f projector. That projector was set by agreement with VASP, so a repeat in VASP isn't wholly independent. "}, "run_times": ["melt and quench of 2 cells with the learned potential PET-MAD, 64 runs (158 atoms): 2,567 to 4,824 s each on 4 vCPUs (AMD EPYC, Intel Xeon).", "r²SCAN relaxation in our DFT code, 128 runs (158 atoms): 110 to 700 s each on 16 vCPUs (AMD EPYC, Intel Xeon).", "HSE06 single point in our DFT code, 4 runs (158 atoms): 462 to 659 s each on 16 vCPUs (AMD EPYC)."]}